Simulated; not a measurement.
{"formula": "Mg4IrBi", "space_group": "C2/c", "property": "Mössbauer parameters", "of": {"nucleus": "193Ir"}, "method": {"name": "r²SCAN", "program": "dft", "known_error": "These runs use's own PAW data, which differ from the ground state's."}, "notes": ["Spin–orbit coupling is left out, which can move the gradients at and beside Ir and Bi. In our tests it moved some heavy elements' by next to nothing, and Bi's in Bi₂Se₃ by over half."], "values": {"sites": {"Ir": {"isomer_shift_mm_per_s": 0.39, "quadrupole_splitting_mm_per_s": -6.69, "Vzz_1e21_V_per_m2": -43.4, "asymmetry": 0.08, "Vzz_axis": "along c (towards a neighbouring Ir)"}}}, "structure": {"cell": {"a": 7.803, "b": 13.196, "c": 5.794, "beta": 99.6}, "sites": [["Mg", "8f", 0.1068, 0.1545, 0.0201], ["Mg", "8f", 0.2309, 0.444, 0.4413], ["Ir", "4e", 0, 0.0008, 0.25], ["Bi", "4e", 0, 0.6504, 0.25]], "relaxed_in": "r²SCAN", "starting_structure": "a calculated one from the Alexandria database"}, "ground_state": {"method": "r²SCAN", "program": "dft", "energy_above_hull_meV_per_atom": 71, "magnetic_order": "none"}, "notes_on_the_results": {"notes": ["The parameters are for atoms at rest. Velocities are for the γ ray of 73 keV. The splitting has the sign of eQVzz, for the ground level's tabulated quadrupole moment Q of +751 mb (Stone, IAEA, INDC(NDS)-0833, 2021).", "By Löwdin's projections in the DFT code, Ir's d orbitals hold 8.81 electrons, and dxy + dx²−y² − (dxz + dyz)/2 − dz² is +0.14, with z along the axis of Vzz. These counts move charge from anions to cations, so they compare only between sites with like neighbours, and to about 0.03 electron. A positive imbalance makes Vzz more positive, but uneven p orbitals, which aren't counted, often outweigh it.", "The isomer shift is against Ir metal, from the density at the nucleus by a straight line that is fitted to the measured shifts of 7 sites. So few sites make the known error itself unsure, and five of them are complex ions, which we calculated in salts of our own choice."]}, "run_times": {"this_property": ["r²SCAN single point with electric field gradients (12 atoms, 640 k-points): 2.7 min on 4 vCPUs (Intel Xeon).", "r²SCAN single point with electric field gradients on a coarser k-mesh as a check (12 atoms, 336 k-points): 56 s on 4 vCPUs (Intel Xeon).", "r²SCAN single point (12 atoms, 336 k-points): 17 s on 16 vCPUs (AMD EPYC).", "Together these used 19 vCPU-minutes."]}}